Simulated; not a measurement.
{"formula": "W3MoSe8", "space_group": "P-6m2", "property": "effective masses", "method": {"name": "r²SCAN+rVV10 without spin–orbit coupling or phonons, as the bare bands' conductivity masses, averaged over each edge's carriers at 300 K", "program": "The DFT code and BoltzTraP2 26.3.1", "known_error": "In our tests against HSE06 with spin–orbit coupling, r²SCAN's mean masses were 8% off for the electrons of 12 semiconductors and 13% off for the holes of nine, which were mostly too light."}, "notes": ["A carrier's mass is the harmonic mean over directions.", "The distance to the next band is the least at one k-point, among the states within 0.1 eV of the edge.", "A density-of-states mass gives the effective density of states at 300 K, and can lie under the conductivity mass where a band isn't parabolic.", "Spin–orbit coupling on its heavy atoms can change the masses markedly.", "Coordinates of k are in the reciprocal axes of the conventional cell."], "caution": "The crystal's structure or ground state is in some doubt; see the notes after the results.", "structure": {"cell": {"a": 3.301, "c": 26.27}, "sites": [["W", "1a", 0, 0, 0], ["W", "2h", "1/3", "2/3", 0.2502], ["Mo", "1b", 0, 0, 0.5], ["Se", "2g", 0, 0, 0.1868], ["Se", "2g", 0, 0, 0.3136], ["Se", "2h", "1/3", "2/3", 0.0634], ["Se", "2h", "1/3", "2/3", 0.4369]], "relaxed_in": "r²SCAN+rVV10", "starting_structure": "a calculated one from the Alexandria database"}, "values": {"electron_mass_mₑ": 0.74, "electron_masses_by_direction_mₑ": {"in the ab plane": 0.61, "along c": 1.3}, "electron_density_of_states_mass_mₑ": 2.3, "effective_density_of_conduction_states_at_300_K_per_cm3": 8.6e+19, "conduction_bottom_at": "near k = (0.18, 0.18, 0)", "distance_to_the_next_conduction_band_eV": 0.14, "hole_mass_mₑ": 1.1, "hole_masses_by_direction_mₑ": {"in the ab plane": 0.8, "along c": 3.0}, "hole_density_of_states_mass_mₑ": 0.92, "effective_density_of_valence_states_at_300_K_per_cm3": 2.2e+19, "valence_top_at": "Γ", "distance_to_the_next_valence_band_eV": 0.06}, "ground_state": {"method": "r²SCAN+rVV10", "program": "dft", "energy_above_hull_meV_per_atom": 1, "magnetic_order": "none"}, "notes_on_the_results": {"notes": ["The remaining notes are on the crystal's structure and ground state.", "The crystal's relaxation began in space group P3m1 with 12 atoms in the primitive cell, and ended within 0.03 Å of the higher symmetry of space group P-6m2.", "At its size, the gap in r²SCAN+rVV10 is typically 20 to 40% too narrow, by our tests, and can be under half the real one."]}, "run_times": {"this_property": ["r²SCAN+rVV10 single point with band energies (12 atoms, 49 k-points, bands at 40 k-points): 18 s on 4 vCPUs (AMD EPYC).", "r²SCAN+rVV10 single point with band energies, 4 runs (12 atoms, 49 k-points): from 16 s (bands at 116 k-points) to 47 s (bands at 320 k-points) on 16 vCPUs (AMD EPYC), summing to 1.8 min.", "BoltzTraP2, band interpolation and Boltzmann transport (12 atoms, 7 bands, 248 irreducible k-points): 4 s on 4 vCPUs (AMD EPYC).", "Together these used 31 vCPU-minutes."]}}